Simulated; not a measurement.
{"formula": "EuRhAl4Si2", "space_group": "P4/mmm", "property": "plasma frequency and Fermi velocity", "method": {"name": "r²SCAN", "program": "The DFT code and BoltzTraP2 26.3.1", "known_error": "In our tests on 28 metals, its plasma frequencies missed the measured ones by 13% in the median and were mostly too high, most of all in the magnets Fe and FeSn, at 1.7 and 2.6 times the measured."}, "notes": ["BoltzTraP2 interpolated the bands from 468 irreducible k-points. The sums over the Fermi surface are at 300 K, without spin–orbit coupling. The plasma frequency is Drude's, unscreened. All electrons are taken to have one mean free path λ, which isn't calculated. Correlations that make electrons heavier are left out.", "These are the figures of the magnetic order that is given, and can change much with that order.", "The remaining notes are on the crystal's structure and ground state.", "r²SCAN puts Eu's filled 4f levels too high, which narrows the gap of a compound of divalent Eu or closes it, and its volume can be 5% too small.", "r²SCAN can choose the wrong magnetic order in a metal."], "caution": "The crystal's structure or ground state is in some doubt; see the notes after the results.", "structure": {"cell": {"a": 4.172, "c": 8.226}, "sites": [["Eu", "1a", 0, 0, 0], ["Rh", "1b", 0, 0, 0.5], ["Al", "4i", 0, 0.5, 0.3321], ["Si", "2h", 0.5, 0.5, 0.1425]], "relaxed_in": "r²SCAN", "starting_structure": "a measured one from the Crystallography Open Database"}, "values": {"plasma_frequency_eV": 3.27, "rms_fermi_velocity_1e5_m_per_s": 5.07, "resistivity_times_mean_free_path_1e-16_ohm_m2": 26.1, "lowest_plasma_frequency_eV": 2.93, "highest_plasma_frequency_eV": 3.42, "resistivity_times_mean_free_path_along_best_axis_1e-16_ohm_m2": 24.2, "resistivity_times_mean_free_path_along_worst_axis_1e-16_ohm_m2": 31.2}, "ground_state": {"method": "r²SCAN", "program": "dft", "energy_above_hull_meV_per_atom": 0, "magnetic_order": "antiferromagnetic", "kind_of_order_is_decided_in_this_method": false}, "notes_on_the_results": {"notes": ["The plasma frequency is 3.42 eV in the ab plane and 2.93 along c, with a root mean square of 3.27. On their own k-mesh, these sums have 0.28 states per eV and atom at the Fermi level.", "The resistivity times λ is 24.2 × 10⁻¹⁶ Ω m² in the ab plane and 31.2 along c, with a harmonic mean of 26.1.", "The remaining notes are on the crystal's structure and ground state.", "The magnetic order is undecided, since the lowest states are too close to rank with confidence."]}, "run_times": {"this_property": ["r²SCAN single point with band energies, 7 runs (16 atoms, 288 k-points, spin-polarised): from 16 s (bands at 39 k-points) to 50 s (bands at 320 k-points) on 16 vCPUs (AMD EPYC), summing to 3.8 min.", "BoltzTraP2, band interpolation and Boltzmann transport, 4 runs (16 atoms, 14 bands): from 7 s (39 irreducible k-points) to 7 s (468 irreducible k-points) on 4 vCPUs (AMD EPYC), summing to 28 s.", "Together these used 62 vCPU-minutes."]}}